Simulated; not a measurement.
{"formula": "NbCoB3", "space_group": "Cmcm", "property": "electric field gradients and quadrupole couplings", "method": {"name": "r²SCAN", "program": "dft", "known_error": "In our tests on 74 crystals, 83 quadrupole couplings of various elements lay typically 10% from the measured ones, and within 25% four times in five, though small ones can be far off."}, "notes": ["The gradients are for atoms at rest. Vzz is the tensor's principal value of largest size. A coupling is the size of eQVzz/h, for the isotope's tabulated quadrupole moment Q (Stone, IAEA, INDC(NDS)-0833, 2021). A site's number counts its element's sites in the structure's order.", "The remaining notes are on the crystal's structure and ground state.", "r²SCAN puts the magnetic metals Cr, Fe and Co too low in energy beside many of their compounds, so one that has been made can seem unstable, most of all where that element is among its competing phases."], "caution": "Some of these results are doubtful; see the notes after them.", "structure": {"cell": {"a": 3.184, "b": 17.766, "c": 3.06}, "sites": [["Nb", "4c", 0, 0.077, 0.25], ["Co", "4c", 0, 0.7945, 0.25], ["B", "4c", 0, 0.3697, 0.25], ["B", "4c", 0, 0.4743, 0.25], ["B", "4c", 0, 0.6827, 0.25]], "relaxed_in": "r²SCAN", "starting_structure": "a calculated one, made by putting other elements into a structure from the Materials Project or the Crystallography Open Database and relaxing it with the learned potential PET-OMat"}, "values": {"sites": {"Nb": {"Vzz_1e21_V_per_m2": -3.52, "asymmetry": 0.96, "isotope": "93Nb", "quadrupole_coupling_size_MHz": 27.2, "highest_NQR_line_MHz": 4.18}, "Co": {"Vzz_1e21_V_per_m2": 2.8, "asymmetry": 0.27, "isotope": "59Co", "quadrupole_coupling_size_MHz": 28.5, "highest_NQR_line_MHz": 6.06}, "B1": {"Vzz_1e21_V_per_m2": 0.43, "asymmetry": 0.11, "Vzz_axis": "along b (towards a neighbouring B)", "isotope": "11B", "quadrupole_coupling_size_MHz": 0.424, "highest_NQR_line_MHz": 0.213}, "B2": {"Vzz_1e21_V_per_m2": 0.17, "asymmetry": 0.08, "Vzz_axis": "along b (towards a neighbouring B)", "isotope": "11B", "quadrupole_coupling_size_MHz": 0.165, "highest_NQR_line_MHz": 0.083}, "B3": {"Vzz_1e21_V_per_m2": -0.41, "asymmetry": 0.98, "isotope": "11B", "quadrupole_coupling_size_MHz": 0.398, "highest_NQR_line_MHz": 0.229}}}, "ground_state": {"method": "r²SCAN", "program": "dft", "energy_above_hull_meV_per_atom": 9, "magnetic_order": "none"}, "notes_on_the_results": {"notes": ["By Löwdin's projections, B1's p orbital along the axis of Vzz holds 0.83 electrons, and the two across it 0.91 each on average; B2's p orbital along the axis of Vzz holds 0.83 electrons, and the two across it 0.88 each on average; B3's p orbital along the axis of Vzz holds 0.93 electrons, and the two across it 0.86 each on average. These counts move charge from anions to cations, so they compare only between sites with like neighbours, and to about 0.03 electron. In our tests an imbalance of under 0.2 electron followed the gradient poorly.", "At Nb and Co, a coarser mesh of k-points may change the gradient by up to a quarter, or by 0.04 × 10²¹ V/m² where it is small.", "Where the asymmetry is near 1, Vzz's sign and axis say little."]}, "run_times": {"this_property": ["r²SCAN single point with electric field gradients, 2 runs (10 atoms): 10 s (2,080 k-points) and 18 s (5,120 k-points) on 16 vCPUs (AMD EPYC).", "r²SCAN single point (10 atoms, 1,056 k-points): 24 s on 4 vCPUs (AMD EPYC).", "Together these used 9.1 vCPU-minutes."]}}